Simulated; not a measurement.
{"formula": "BaAcGaS4", "space_group": "P2_1/m", "property": "band gap", "method": {"name": "HSE06, without phonons or spin–orbit coupling, but for the values that name the coupling", "program": "dft", "known_error": "In our tests on 150 semiconductors to which it gave 1 to 4 eV, HSE06 missed the measured gap by 0.3 eV on average, and was up to about 1 eV too narrow in ionic ones."}, "notes": ["The change that spin–orbit coupling makes to the gap is from HSE06 made self-consistent with it.", "Coordinates of k are in the reciprocal axes of the conventional cell."], "structure": {"cell": {"a": 6.741, "b": 6.71, "c": 8.627, "beta": 108.16}, "sites": [["Ba", "2e", 0.23, 0.25, 0.4314], ["Ga", "2e", 0.7188, 0.25, 0.8036], ["Ac", "2e", 0.2718, 0.25, 0.9457], ["S", "2e", 0.9042, 0.25, 0.0743], ["S", "2e", 0.9152, 0.25, 0.6347], ["S", "4f", 0.4937, 0.5081, 0.755]], "relaxed_in": "r²SCAN+rVV10", "starting_structure": "a calculated one from the Alexandria database"}, "values": {"band_gap_eV": 2.69, "gap_type": "indirect", "valence_top_at": "Γ", "conduction_bottom_at": "zone-boundary point k = (0.5, 0, 0)", "least_direct_gap_eV": 2.92, "least_direct_gap_at": "zone-boundary point k = (0.5, 0, 0)", "band_gap_with_spin_orbit_eV": 2.69, "least_direct_gap_with_spin_orbit_eV": 2.92}, "ground_state": {"method": "r²SCAN+rVV10", "program": "dft", "energy_above_hull_meV_per_atom": 0, "band_gap_eV": 2.18, "band_gap_with_spin_orbit_eV": 2.17, "magnetic_order": "none"}, "run_times": {"this_property": ["HSE06 single point with band energies (14 atoms, 24 k-points, bands at 3 k-points): 37 s on 32 vCPUs (Intel Xeon).", "HSE06 single point with band energies (14 atoms, 12 k-points, bands at 1 k-point): 19 s on 16 vCPUs (Intel Xeon).", "HSE06+SOC single point with band energies (14 atoms, 12 k-points, bands at 1 k-point): 5.3 min on 32 vCPUs (Intel Xeon).", "Together these used 3.2 vCPU-hours."]}}